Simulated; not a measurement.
{"formula": "Rb12PuO7", "space_group": "R-3", "property": "magnetic ground state among collinear orders", "method": {"name": "r²SCAN+rVV10", "program": "dft", "known_error": "On compounds of Ce, Yb and the actinides in our tests, it told rightly whether a magnet has a net moment or is an antiferromagnet in 29 of 41, and gave moments to 30 of 43 that have no magnetic order."}, "notes": ["The moments are spins alone, and a site's is that within a sphere whose radius is about 0.4 of its atom's shortest bond.", "A label such as O2 counts that element's sites, in the structure's order.", "The values with spin–orbit coupling rest on a further run, with no atom moved and the spins started along c. All the others leave it out. A small change in an actinide's spin doesn't show that the coupling matters little.", "A partly filled 5f shell has several states in r²SCAN, and a calculation can end in one that is up to 0.1 eV per atom above the lowest, with another gap and another ranking of the magnetic orders. In our tests, r²SCAN's volumes for metals with moments on plutonium ran from 6% too small to 10% too large.", "The moments on plutonium are the spins alone, without the orbital moment, which opposes the spin and is usually as large or larger. The real moments on plutonium, and their order, may be quite different, and in many such metals they vanish.", "DFT can miss strong correlation in the 5f bands of plutonium, so the real states at the Fermi level may be quite different.", "Without a U, r²SCAN+rVV10 can turn an insulating oxide or halide with moments into a metal.", "r²SCAN+rVV10 can give a metal moments that are too large, or that the real one lacks, and can choose the wrong order."], "caution": "Some of these results are doubtful; see the notes after them.", "values": {"magnetic_order": "ferromagnetic", "kind_of_order_is_decided_in_this_method": false, "net_moment_μB_per_formula_unit": 0.99, "magnetisation_T": 0.015, "site_moments_μB": {"Pu": [2.12, -0.01], "O2": [0.0, -0.07]}, "spin_polarisation_at_fermi_level_percent": -1, "with_spin_orbit": {"sizes_of_spin_moments_μB": {"Pu": 0.09}, "net_spin_moment_μB_per_formula_unit": 0.04}, "without_it_on_the_same_k_points": {"sizes_of_spin_moments_μB": {"Pu": {"from": 0.01, "to": 2.12}}, "net_spin_moment_μB_per_formula_unit": 1.02}, "list_of_orders": [{"order": "spins opposed in none of the Pu–Pu pairs at 9.98 Å and 2/3 at 10.16 Å (2.1 μB on Pu)", "energy_meV_per_magnetic_atom": -395}, {"order": "spins opposed in all of the Pu–Pu pairs at 9.98 Å and 1/3 at 10.16 Å (2.1 μB on Pu)", "energy_meV_per_magnetic_atom": -364}, {"order": "spins opposed in all of the Pu–Pu pairs at 9.98 Å and all at 10.16 Å (2.1 μB on Pu)", "energy_meV_per_magnetic_atom": -227}, {"order": "parallel spins (2.1 μB on Pu)", "energy_meV_per_magnetic_atom": 0}]}, "structure": {"cell": {"a": 16.551, "c": 9.977}, "sites": [["Rb", "18f", 0.0414, 0.1397, 0.3242], ["Rb", "18f", 0.0683, 0.8148, 0.0096], ["Pu", "3a", 0, 0, 0], ["O", "3b", 0, 0, 0.5], ["O", "18f", 0.0348, 0.1165, 0.8809]], "relaxed_in": "r²SCAN+rVV10", "starting_structure": "a guess, made by putting other elements into another crystal's structure, and relaxing or resizing it with learned potentials"}, "ground_state": {"method": "r²SCAN+rVV10", "program": "dft", "energy_above_hull_meV_per_atom": 23}, "notes_on_the_results": {"notes": ["By their coarse meshes of k-points, the list's energies can be several meV off.", "The polarisation is averaged over about 0.1 eV, and is negative since it favours the minority spin.", "The magnetic order is undecided, since the states that were compared may fill their orbitals differently. The values are for the one that ends lowest.", "This is the lowest state found from five collinear starts. The list's distances and energies, per magnetic atom, are from rougher runs with fewer k-points, on the structure relaxed from parallel spins. With the two compared states relaxed and with the full k-points, the best other state, which has no moments, lies 359 meV per magnetic atom higher. The list leaves out the state without moments, which lies at +636. The atoms that count as magnetic here are half of the Pu.", "Started afresh as the opposed orders were, parallel spins lie at −272 meV per magnetic atom too, with another filling of the orbitals. So the differences from parallel spins in the list aren't couplings of the spins, and the order is in doubt.", "In its magnetic order, a distortion strains the crystal by up to 0.8% and shifts atoms by up to 0.05 Å, which is averaged out in the structure that is given. Before that averaging, half of Pu has 6 O (2 at 2.05 and 4 at 2.10 Å) and half has 6 O (4 at 2.09 and 2 at 2.10 Å)."]}}